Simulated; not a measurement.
{"formula": "ZrSe2", "space_group": "P-6m2", "property": "spin–orbit splittings at the band edges", "method": {"name": "r²SCAN with spin–orbit coupling", "program": "dft", "known_error": "In our tests on 11 semiconductors with no atom heavier than tellurium, r²SCAN's split-off energies were typically 5% under the measured ones (in Carrier and Wei, arXiv:cond-mat/0403409), while its gaps are usually too narrow, and its spin splittings have had only one test against measurement (Sakano et al., arXiv:1205.3005)."}, "notes": ["The bands, and so the gap, were made self-consistent with spin–orbit coupling, with no atom moved.", "Coordinates of k are in the reciprocal axes of the conventional cell."], "caution": "The crystal's structure or ground state is in some doubt; see the notes after the results.", "structure": {"cell": {"a": 3.738, "c": 25.661}, "sites": [["Zr", "1a", 0, 0, 0], ["Zr", "1d", "1/3", "2/3", 0.5], ["Zr", "2i", "2/3", "1/3", 0.2518], ["Se", "2g", 0, 0, 0.1898], ["Se", "2g", 0, 0, 0.4352], ["Se", "2h", "1/3", "2/3", 0.3138], ["Se", "2i", "2/3", "1/3", 0.0648]], "relaxed_in": "r²SCAN+rVV10", "starting_structure": "a calculated one from the Open Quantum Materials Database"}, "values": {"r²SCAN_gap_without_the_coupling_eV": 0.27, "r²SCAN_gap_with_the_coupling_eV": 0.13, "valence_top_at": "Γ", "conduction_bottom_at": "near k = (0.38, 0.02, 0.02)", "valence_spin_splitting_meV": 0, "valence_spin_splitting_coefficient_α_eV_Å": "under 0.05", "conduction_spin_splitting_meV": 14}, "measured": ["Measured on ZrSe2 (P-3m1): band gap 1.18 eV.", "Measured on ZrSe2 (P-3m1): band gap 1.12 eV (single crystal, optical absorption).", "Measured on ZrSe2 (P-3m1): band gap 1.2 eV."], "ground_state": {"method": "r²SCAN+rVV10", "program": "dft", "energy_above_hull_meV_per_atom": 92, "magnetic_order": "none"}, "notes_on_the_results": {"notes": ["Without the coupling, neither edge is a threefold level that lies clear of the other bands, so no split-off energy is given.", "Spins at the valence edge: the band's two branches lie within 1 meV of each other. Near Γ they have no splitting that is linear in k, or one with a coefficient under 0.05 eV Å.", "Spins at the conduction edge: the band's two branches lie 14 meV apart, with their spins along [0 0 1]. The edge is a valley away from the k-points at which time reversal makes them meet, so it has no linear coefficient. Of such points the band comes nearest to the edge at M, 45 meV higher, near which its branches part by 2αk, with α of 0.25 eV Å along [0 1 0] and next to nothing across it.", "The remaining notes are on the crystal's structure and ground state.", "The crystal's relaxation began in space group Amm2 with 12 atoms in the primitive cell, and ended within 0.03 Å of the higher symmetry of space group P-6m2.", "The crystal lies 92 meV per atom above another structure of this formula, one from the Materials Project in space group P-3m1.", "In r²SCAN+rVV10, a gap as narrow as this crystal's is often half the real one, or less."]}, "run_times": {"this_property": ["r²SCAN single point, 2 runs (12 atoms): 12 s (36 k-points) and 28 s (128 k-points) on 4 vCPUs (AMD EPYC).", "r²SCAN single point with band energies, 2 runs (12 atoms, 84 k-points): 12 s (bands at 46 k-points) and 20 s (bands at 96 k-points) on 16 vCPUs (AMD EPYC).", "r²SCAN single point with band energies (12 atoms, 84 k-points, bands at 20 k-points): 28 s on 4 vCPUs (AMD EPYC).", "r²SCAN+SOC single point with band energies (12 atoms, 64 k-points, with a search for the band edges over many further k-points): 83 s on 16 vCPUs (AMD EPYC).", "Together these used 35 vCPU-minutes."]}}